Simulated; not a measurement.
{"formula": "ScNi2Si", "space_group": "P6_3/mmc", "property": "electric field gradients and quadrupole couplings", "method": {"name": "r²SCAN", "program": "our DFT code", "known_error": "In our tests on 74 crystals, 83 quadrupole couplings of various elements lay typically 10% from the measured ones, and within 25% four times in five, though small ones can be far off."}, "notes": ["The gradients are for atoms at rest. Vzz is the tensor's principal value of largest size. A coupling is the size of eQVzz/h, for the isotope's tabulated quadrupole moment Q (Stone, IAEA, INDC(NDS)-0833, 2021).", "The gradient at Ni is less sure than the known error says. In our repeats of gradients over 0.3 × 10²¹ V/m² that passed our other checks, our DFT code's and VASP's sizes differed by over a quarter at 17 of 48 sites of Ni and 12 of 44 of Ir, against 4% of all others."], "caution": "Some of these results are doubtful; see the notes after them.", "values": {"sites": {"Sc": {"Vzz_1e21_V_per_m2": -2.29, "asymmetry": 0.0, "Vzz_axis": "along c (towards a neighbouring Ni)", "isotope": "45Sc", "quadrupole_coupling_size_MHz": 12.2, "highest_NQR_line_MHz": 2.61}, "Ni": {"Vzz_1e21_V_per_m2": -2.02, "asymmetry": 0.0, "isotope": "61Ni", "quadrupole_coupling_size_MHz": 7.93, "highest_NQR_line_MHz": 3.97}, "Si": {"Vzz_1e21_V_per_m2": 4.79, "asymmetry": 0.0}}}, "structure": {"cell": {"a": 3.908, "c": 8.228}, "sites": [["Sc", "2c", "1/3", "2/3", 0.25], ["Ni", "4f", "1/3", "2/3", 0.5757], ["Si", "2a", 0, 0, 0]], "relaxed_in": "r²SCAN", "starting_structure": "a calculated one from the Alexandria database"}, "ground_state": {"method": "r²SCAN", "program": "our DFT code", "energy_above_hull_meV_per_atom": 40, "magnetic_order": "none"}, "notes_on_the_results": {"notes": ["At Ni and Si, a coarser mesh of k-points may change the gradient by up to a quarter, or by 0.04 × 10²¹ V/m² where it is small."]}, "run_times": {"this_property": ["Our DFT code, r²SCAN single point with electric field gradients (8 atoms, 4,410 k-points): 11 s on 16 vCPUs (AMD EPYC).", "Our DFT code, r²SCAN single point with electric field gradients (8 atoms, 2,048 k-points): 25 s on 4 vCPUs (AMD EPYC).", "Together these used 4.6 vCPU-minutes."]}}